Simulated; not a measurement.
{"step": "SiH3CH3* → CH3* + SiH3*", "covered_by": "(Cp)*, 5 in the cell, or 3.2 a nm²", "abbreviations": {"Cp": "cyclopentadienyl, C5H5"}, "face": "IrSi(011)", "about": "Part of a network of reactions for the thermal atomic layer deposition of IrSi on itself. The slab was cut from the crystal at rev-vdW-DF2's lattice (a = 5.556, b = 3.295, c = 6.265 Å), and is 7.4 Å thick, with its lowest 50% of atoms held and Si outermost. In rev-vdW-DF2 it had the lowest surface energy, by only 1 to 3%, of 38 endings of 9 low-index faces that aren't polar, each in its smallest cell, at chemical potentials midway between those of the film's equilibria with its two neighbouring solids. In rev-vdW-DF2's tests of this slab with Cl, CO and an adatom, a finer k-mesh than the energies' moved an energy of adsorption by up to 0.03 eV (1.6%), and more held layers by 0.07 eV (4.1%), where the percentages are of those energies' mean size.", "method": "Plane-wave PAW DFT in our DFT code. rev-vdW-DF2 made the structures and vibrations, from starts that learned potentials proposed, and r²SCAN+rVV10, optB88-vdW and RPBE are single points on those structures. optB88-vdW is close kin to rev-vdW-DF2, so their agreement shows little. RPBE has no dispersion, so it binds large fragments too weakly, to the slab and to each other. A star marks what is adsorbed. Energies are electronic, with no zero-point energy unless they say so. PET-MAD ran with D3 dispersion. The slab is Ir48Si48, with its lowest 48 atoms held, in a cell of 1.57 nm² by 27.5 Å, with a dipole correction. Its k-mesh is 2×2 shifted for structures and 2×2 shifted for energies, which are extrapolated from a Gaussian smearing of 0.2 eV. Each energy had a search for lower electronic states. rev-vdW-DF2's also tested for a magnet, and the other methods have spin only where it found one. In a bond or a structure the slab's atoms are marked (s) and the layer's (l), and z is from the slab's highest atom under the layer alone. Atoms count as bonded within 1.22 times the sum of their covalent radii plus 0.1 Å, and hollows of different stacking aren't told apart. Wavenumbers are with the slab held still, so by the reduced mass the stretch of a bond to one of its atoms is too low, by up to about half where that atom is much the lighter. The layer is held still too, so the stretch of a heavy atom's bond to one of its light atoms can be several times too low. The layer's copies are spectators, and whatever the equation names is added to them. Every structure has that same count, which stay whole on the slab but are arranged anew, and its energy is taken against the layer alone, as its own search arranged it, which needn't be the lowest way. What is added can squeeze the spectators into the rest of a small cell, which can cost more than on a wide face at this coverage. Only a metal atom that is added, bare or in a complex, may bond to spectators, and not if one of its ligands is their like. Any other bond to one counts as another species, and so as another step. Whether such a layer would form, or last at a process's temperature, isn't tested here. Each reactant and product is at its lowest found, in a cell of its own with the whole layer. But SiH3CH3* was sought by landing the free molecule, so a lower form may lie behind a barrier. A path may pass through such a form, and the values still count from the given one.", "the_layer_alone_in_rev-vdW-DF2": {"copies_by_their_bonds": {"C to 1 Ir; C to 1 Si (×2)": 3, "C to 1 Si": 2}}, "search": "The learned potential PET-MAD began 36 scans and 80 guesses with the bonds half made, tried tops in 144 further arrangements of the spectators, and refined the lowest. DFT tried 2 of its lowest paths, and a lower one may exist. Moves between sites, of the spectators too, are taken to be faster than the step.", "known_errors": ["Against 15 barriers of small molecules on Ru, Rh, Ir and NiAl, derived from measurements (three are those of functionals that match molecular beams, one of them RPBE), the mean absolute error was 0.41 eV (46% of the mean size) in rev-vdW-DF2, 0.50 (55%) in r²SCAN+rVV10, 0.35 (39%) in optB88-vdW and 0.16 (18%) in RPBE. On average rev-vdW-DF2 put the 7 from the gas 0.56 eV (77%) too low, the 5 splittings on the surface 0.29 eV (31%) too low and the 3 recombinations 0.28 eV (22%) too high. In rev-vdW-DF2, 29 differences between them of over 0.2 eV (0.87 on average) were 58% off, and 86% had the right sign. So rev-vdW-DF2 missed our pass mark (0.2 eV and 25%, with differences under 50% off and 85% right in sign). RPBE met it. Trends between faces are barely tested. No measured case had a halogen, a precursor or a large ligand, or was on Mo or a silicide.", "That check is of clean faces. Among spectators only two values were checked, water's binding among O on Ru and CO's barrier to burning among O on Rh (with 0.44 of a layer, against the measured 0.5), and the mean absolute error was 0.18 eV (20% of the mean size) in rev-vdW-DF2, 0.33 (37%) in r²SCAN+rVV10, 0.18 (21%) in optB88-vdW and 0.27 (30%) in RPBE. These are too few for a pass.", "A lower arrangement may exist. A fragment that is no step's reactant has seldom had such a start.", "Of 161 random states and tops on covered faces, a search twice as long from another seed found one lower by over 0.1 eV for 29 (18%), by 1.12 eV at most, and only a higher one for 25. It found one for 1 of the 2 that had none.", "In 14 random cases with no spin in the narrower cells, VASP's r²SCAN+rVV10 gave the saddles' heights over their two ends within 0.008 eV of this program's on average (1.0% of their mean size), and 0.04 eV at worst."], "outcome": "On the lowest proposed path DFT couldn't converge this step's saddle, so the barrier is only an estimate, which may be too high or too low. The top is no stationary point: DFT relaxed it with its reacting coordinates held where PET-MAD's path was highest, and with springs on any other bond within the adsorbate that was about to part. ", "top_above_the_reactants_eV": {"clean": {"rev-vdW-DF2": 1.51, "r²SCAN+rVV10": 1.5, "optB88-vdW": 1.61, "RPBE": 1.75}}, "top_above_the_free_molecule_eV": {"clean": {"rev-vdW-DF2": 1.12, "r²SCAN+rVV10": 1.01, "optB88-vdW": 1.2, "RPBE": 1.89}}, "reaction_energy_eV": {"covered": {"rev-vdW-DF2": -1.26, "r²SCAN+rVV10": -1.44, "optB88-vdW": -1.2, "RPBE": -0.63, "range": "0.81 eV, 72% of their mean size (0.24 eV without RPBE)", "signs": "agree"}}, "in_rev-vdW-DF2": {"apart": {"SiH3CH3*": "it lies clear of the slab", "CH3*": "C to 1 Si", "SiH3*": "Si to 2 Ir; H to 1 Ir"}, "at_the_top": {"bonds_to_the_slab_Å": {"Si5–Ir(s)": [2.39, 2.54], "Si5–Si(s)": [2.64], "H7–Ir(s)": [1.73], "H8–Si(s)": [1.57]}, "own_bonds_Å": {"C1–H2": 1.09, "C1–H3": 1.1, "C1–H4": 1.09, "Si5–H6": 1.5, "Si5–H7": 1.76, "Si5–H8": 1.78}, "bader_charge_e": -0.14, "bader_charges_e": {"C1": -0.23, "H2": 0.01, "H3": 0.01, "H4": 0.04, "Si5": 1.68, "H6": -0.63, "H7": -0.32, "H8": -0.69}, "work_function_eV": {"the_layer_alone": 4.48, "with_it": 4.4}, "wavenumbers_cm-1": "341i 110 171 194 235 248 306 361 403 522 532 618 661 825 871 906 1346 1365 1574 1663 2090 2934 3080 3169", "to_the_nearest_spectators_Å": ["H3–H(l) 2.07", "H4–C(l) 2.36", "H7–C(l) 2.46"]}}, "notes": ["Some of the clean face's values are from a cell of another width.", "The two faces' tops are bound in unlike ways, so their difference includes a change of path.", "In RPBE the reactant lies above the free molecule at this structure, so barriers and rates from that state mean little there."], "doubts": ["Some of these results are doubtful; see the notes after them."], "notes_on_the_results": {"doubts": ["On PET-MAD 8 of 40 starts of SiH3CH3* on the clean face broke up, so it may split as it lands. Its state is only the lowest that stayed whole.", "Another path has a saddle in rev-vdW-DF2, at +0.80 eV from this top."]}, "run_times": ["a search for a fragment's layers with the learned potential PET-MAD (196 atoms): 4,576 s on 16 vCPUs (AMD EPYC).", "anneals by molecular dynamics, and relaxations with a learned potential, and not DFT (146 atoms): 101 s on one shared H100.", "relaxations with a learned potential, and not DFT (146 atoms): 3 s on one shared H100.", "rev-vdW-DF2 relaxation of a slab in our DFT code, 4 runs (146 atoms): 269 to 694 s each on 16 vCPUs (AMD EPYC).", "rev-vdW-DF2 single point on a slab in our DFT code, with a search for lower electronic states, 4 runs (146 to 154 atoms): 72 to 708 s each on 16 vCPUs (AMD EPYC, Intel Xeon).", "a search for a fragment's poses with the learned potential PET-MAD (104 atoms): 305 s on 16 vCPUs (AMD EPYC).", "a search for a step's saddles with the learned potential PET-MAD, 2 runs (104 to 154 atoms): 5,036 to 11,404 s each on 16 vCPUs (AMD EPYC, Intel Xeon).", "a search for a fragment's poses among spectators with the learned potential PET-MAD (154 atoms): 944 s on 16 vCPUs (AMD EPYC).", "rev-vdW-DF2 search for a saddle and its ends in our DFT code, with the learned potential PET-MAD choosing the steps (154 atoms): 6,611 s on 16 vCPUs (AMD EPYC).", "r²SCAN+rVV10 single point on a slab in our DFT code, with a search for lower electronic states, 2 runs (146 to 154 atoms): 179 to 389 s each on 16 vCPUs (AMD EPYC).", "optB88-vdW single point on a slab in our DFT code, with a search for lower electronic states, 2 runs (146 to 154 atoms): 48 to 74 s each on 16 vCPUs (AMD EPYC).", "RPBE single point on a slab in our DFT code, with a search for lower electronic states, 2 runs (146 to 154 atoms): 68 to 81 s each on 16 vCPUs (AMD EPYC, Intel Xeon).", "rev-vdW-DF2 force constants of an adsorbate by finite differences in our DFT code, 2 runs (154 atoms): 637 to 2,391 s each on 16 vCPUs (AMD EPYC, Intel Xeon)."]}